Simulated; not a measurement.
{"formula": "K4YNp3O12", "space_group": "Im-3m", "property": "relaxed structure and formation energy", "method": {"name": "r²SCAN", "program": "dft", "known_error": "On compounds of Pa to Cm in our tests, with or without rVV10, it missed over 50 measured formation enthalpies by 0.07 to 0.08 eV per atom and 147 volumes by 2.2% on average."}, "notes": ["A learned potential took the relaxation's first steps, and DFT finished it. No distortion of lower symmetry was looked for, except any that an order of spins or orbitals brings, so the crystal may be unstable against one.", "The values with spin–orbit coupling rest on a further run, with no atom moved and the spins started along c. All the others leave it out. With Pa to Cm we haven't tested the coupling's effect on the formation energy against measurement, and it can differ much between functionals and between programs.", "The hull is built from a list of measured and predicted phases of these elements, in the same method. Most of those were relaxed by a learned potential and then loosely by DFT, which in a few left the potential's cell as it was.", "In our tests the cohesive energies of 22 transition metals missed by 0.4 eV per atom on average, and a compound carries its elements' errors in proportion.", "In our tests the cohesive energies of Th to Cm missed by up to 1 eV per atom.", "A label such as O1 counts that element's sites, in the structure's order.", "The formation energy is relative to bcc K, hcp Y (ferromagnetic in r²SCAN, unlike the real metal; the moments lower that metal by about 40 meV per Y atom), α-Np and O₂ molecules.", "Our list of phases has no other structure of this formula, so none was compared.", "A partly filled 5f shell has several states in r²SCAN, and a calculation can end in one that is up to 0.1 eV per atom above the lowest, with another gap and another ranking of the magnetic orders.", "The moments on neptunium are the spins alone, without the orbital moment, which opposes the spin and is usually as large or larger. The real moments on neptunium, and their order, may be quite different, or they may vanish.", "Neptunium has no stable isotope, so this crystal is radioactive.", "With spin–orbit coupling a gap in r²SCAN is usually too narrow, so it needn't be nearer the real one than the gap without.", "r²SCAN can choose the wrong magnetic order, or give one to a crystal that really has none."], "caution": "Some of these results are doubtful; see the notes after them.", "values": {"formation_energy_eV_per_atom": -2.99, "energy_above_hull_meV_per_atom": 8, "cohesive_energy_eV_per_atom": 5.72, "band_gap_eV": 0.43, "density_g_per_cm3": 6.15, "volume_Å3_per_atom": 15.5, "magnetic_order": "antiferromagnetic", "kind_of_order_is_decided_in_this_method": true, "net_moment_μB_per_formula_unit": 0.0, "formation_energy_with_spin_orbit_eV_per_atom": -3.027, "band_gap_with_spin_orbit_eV": 0.0, "dimensions_of_bonding": 3, "is_polar": false, "nearest_neighbours_Å": {"Np–O": 2.0, "Y–O": 2.26, "K–O": 3.01}, "neighbours": {"K": "12 O (6 at 3.01 and 6 at 3.02 Å) [KO₁₂ cuboctahedron]", "Y": "6 O at 2.26 Å [YO₆ octahedron]", "Np": "6 O (2 at 2.00 and 4 at 2.13 Å) [NpO₆ octahedron]", "O1": "2 Np at 2.13 Å (180° apart) and 4 K at 3.01 Å", "O2": "1 Np at 2.00 Å, 1 Y at 2.26 Å and 4 K at 3.02 Å"}, "shortest_distances_of_other_pairs_Å": {"K–Y": 3.69, "K–Np": 3.69}, "lowest_mixture_of_other_formulas": [{"formula": "K2NpO4", "space_group": "I4/mmm", "share_of_atoms": 0.7, "formation_energy_eV_per_atom": -2.722, "structure_is_from": "the Materials Project"}, {"formula": "YNpO4", "space_group": "R-3m", "share_of_atoms": 0.3, "formation_energy_eV_per_atom": -3.639, "structure_is_from": "Alexandria"}], "energy_above_that_mixture_meV_per_atom": 8}, "structure": {"cell": {"a": 8.527}, "sites": [["K", "8c", 0.25, 0.25, 0.25], ["Y", "2a", 0, 0, 0], ["Np", "6b", 0, 0.5, 0.5], ["O", "12d", 0.25, 0, 0.5], ["O", "12e", 0.2656, 0, 0]], "relaxed_in": "r²SCAN", "before_relaxation": {"source": "a calculated one from the Alexandria database", "space_group": "Im-3m", "cell": {"a": 8.595}, "sites": [["K", "8c", 0.25, 0.25, 0.25], ["Y", "2a", 0, 0, 0], ["Np", "6b", 0, 0.5, 0.5], ["O", "12d", 0.25, 0, 0.5], ["O", "12e", 0.2657, 0, 0]]}}, "notes_on_the_results": {"notes": ["Through its 6 O, Y shares corners with 6 Np. Through its 6 O, Np shares corners with 2 Y and 4 Np (Np–O–Np 180°). That count leaves out K.", "The relaxed crystal is itself among the listed phases, one from Alexandria.", "In its magnetic order, a distortion shifts atoms by up to 0.07 Å, which is averaged out in the structure that is given. Before that averaging, 2/3 of Np has 6 O (2 at 2.00, 2 at 2.06 and 2 at 2.13 Å) and 1/3 has 6 O (2 at 1.99 and 4 at 2.20 Å).", "Whether the band gap is direct is left open, since the calculated cell, of 40 atoms, is nearly 8 copies of a smaller one, whose bands it folds together. r²SCAN puts the filled 5f levels of neptunium too high and the empty ones too low, so the real gap may be much wider than r²SCAN's, as it was by 1.5 to 2 eV in our tests of three dioxides.", "With spin–orbit coupling it has no gap, as the valence and conduction bands touch."]}, "run_times": {"relaxation_and_ground_state": ["The learned potential PET-OMat, first guess at the structure, which DFT may not use (20 atoms): 9 s on 4 vCPUs (AMD EPYC).", "r²SCAN single point, 11 runs (20 atoms): from 15 s (3×3×3 k-mesh, spin-polarised) to 1.8 min (4×4×4 k-mesh, spin-polarised, light settings) on 4 vCPUs (Intel Xeon), summing to 8.5 min.", "r²SCAN single point, 18 runs (spin-polarised): from 11 s (40 atoms, 54 k-points, light settings) to 2.3 min (20 atoms, 5×5×5 k-mesh, light settings) on 16 vCPUs, summing to 16 min.", "r²SCAN relaxation, 7 runs (spin-polarised): from 40 s (20 atoms, 5×5×5 k-mesh, 4 steps) to 5.5 min (20 atoms, 5×5×5 k-mesh, 11 steps) on 16 vCPUs (Intel Xeon), summing to 20 min.", "r²SCAN single point with band energies, 3 runs (40 atoms, spin-polarised): from 44 s (3×3×3 k-mesh, bands at 11 k-points) to 2.4 min (54 k-points, bands at 47 k-points) on 16 vCPUs (Intel Xeon), summing to 4.9 min.", "r²SCAN+SOC single point with band energies (40 atoms, 3×3×3 k-mesh, bands at 11 k-points): 12 min on 16 vCPUs (Intel Xeon).", "Together these used 15 vCPU-hours."]}}